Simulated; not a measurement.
{"material": "amorphous SrO on SiGe", "family": "amorphous insulators on silicon, germanium and other cubic channels", "design": {"channel": "SiGe", "host": "Sr", "guest": null, "share": 0.3, "nitrogen": 0}, "what": "one periodic stack of amorphous SrO and SiGe(001), with two interfaces", "formula": "Sr58Ge44O74Si44", "method": "A stack is periodic, with two abrupt interfaces on SiGe(001), and has no native oxide, interlayer, hydrogen or fixed charge. The insulator has just enough extra anions to take the electrons of the faces' cut bonds. The channel is an unstrained, ordered cell of eight atoms, and not a random alloy. The insulator was melted and quenched between the faces by the learned potential PET-MAD, with every mass set to 25 u, under restraints that keep the channel whole, its back bonds free of anions, the anions apart and the film unpolarised. Then r²SCAN relaxed it for up to about eight steps at one k-point, with the channel's inner planes held, and lined up the two sides by the potentials at their atoms. The insulator's edges are medians over 6 cells of the glass alone, which PET-MAD quenched and r²SCAN relaxed. They are from PBE0 with 1/ε∞ of exact exchange, in one snapshot of PET-MAD's zero-point and 300 K vibrations. The channel's edges are HSE06's at r²SCAN's lattice, with the valence edge raised as spin–orbit coupling raises r²SCAN's. The code is our DFT code, but for the channel's lattice and spin–orbit shift and the glass's ε∞, which are VASP's.", "check_against_measurements": {"summary": "This method failed its check, against internal photoemission from one group on 12 channels and photoemission from seven groups on silicon. Between channels, a change in the insulator's conduction edge over the channel's valence edge was 0.68 eV off (root mean square), where 0.5 was allowed and predicting no change gives 0.70. A change of insulator was 0.69 eV off for electrons, against 0.64, and 0.87 for holes, against 0.92. Without silica, both were about twice as far off as predicting no change. Against internal photoemission, the conduction edges of insulators other than silica lay 0.5 eV too low on silicon, on average, and 0.5 eV too high on germanium. Barriers for holes were 0.7 eV too high on average, and Al₂O₃'s and HfO₂'s on silicon 0.9 to 2.3 eV too high. Nine of the alloy channels weren't compared, SiGe among them. The channel's gap, which the barrier for electrons subtracts, is unchecked, as are the density, the permittivity and the bonds.", "properties": {}}, "caveats": ["The potential feels no long-range field, and it sets where the ions near the interface end up, and so the interface's dipole. Melting eight pairs again in r²SCAN moved their mean barriers by up to 0.7 eV, and the standard errors leave that out.", "A stack has a gap if r²SCAN gives it over 0.3 eV at its one k-point. The others are averaged in, and the mean is unsound if they are the majority.", "By our own rule, a cell is partly crystallised if its cations' strongest Bragg peak is over half a perfect crystal's. Glassy ones have 0.15 to 0.4 of it, and some lie between.", "The hybrid's gaps of these glasses can miss those of real films by about 2 eV either way. Silica's is 9.9 eV against a measured 8.9 (Afanas'ev and Stesmans, 2000)."], "this_stack": {"electron_barrier_ev": 0.739, "hole_barrier_ev": 2.506, "r2scan_gap_at_one_k_point_ev": 0.828}, "mean_of_all_stacks": {"electron_barrier_ev": 1.232, "hole_barrier_ev": 2.012, "percent_with_a_gap": 100.0}, "partly_crystallised": false, "strongest_bragg_peak_of_the_cations": 0.177, "mean_atom_of_the_channel_faces": {"bonds_to_insulator_anions": 2.062, "bonds_to_insulator_cations": 0.0, "bonds_along_the_face": 0.0, "share_with_under_four_bonds": 0.0}, "largest_force_left_ev_angstrom": 0.345, "quench_ps": 13.8, "structure_from_learned_potential": {"lattice_angstrom": [[11.106, 0.0, 0.0], [0.0, 11.106, 0.0], [0.0, 0.0, 37.051]], "sites_fractional": [["Si", 0.9959, 0.9647, 0.3769], ["Ge", 0.2736, 0.2717, 0.368], ["Si", 0.0334, 0.5163, 0.3747], ["Ge", 0.2392, 0.7325, 0.3749], ["Si", 0.6023, 0.0124, 0.4008], ["Ge", 0.7196, 0.2373, 0.3763], ["Si", 0.4768, 0.4815, 0.3774], ["Ge", 0.7694, 0.7727, 0.3745], ["Si", 0.126, 0.3818, 0.3339], ["Ge", 0.3989, 0.1083, 0.3407], ["Si", 0.1277, 0.873, 0.336], ["Ge", 0.386, 0.6251, 0.338], ["Si", 0.6133, 0.3774, 0.3376], ["Ge", 0.8813, 0.1203, 0.3421], ["Si", 0.6195, 0.8952, 0.3438], ["Ge", 0.8834, 0.6218, 0.3383], ["Si", 0.0007, 0.2481, 0.3011], ["Ge", 0.2522, 0.0073, 0.3006], ["Si", 0.0036, 0.749, 0.2998], ["Ge", 0.2525, 0.5072, 0.2986], ["Si", 0.5, 0.2455, 0.3002], ["Ge", 0.7481, 0.0039, 0.302], ["Si", 0.5079, 0.7583, 0.3027], ["Ge", 0.7463, 0.5001, 0.301], ["Si", 0.1223, 0.125, 0.2623], ["Ge", 0.3778, 0.375, 0.2623], ["Si", 0.1223, 0.625, 0.2623], ["Ge", 0.3778, 0.875, 0.2623], ["Si", 0.6223, 0.125, 0.2623], ["Ge", 0.8778, 0.375, 0.2623], ["Si", 0.6223, 0.625, 0.2623], ["Ge", 0.8778, 0.875, 0.2623], ["Si", 0.0027, 0.0, 0.2248], ["Ge", 0.2472, 0.25, 0.2248], ["Si", 0.0027, 0.5, 0.2248], ["Ge", 0.2472, 0.75, 0.2248], ["Si", 0.5027, 0.0, 0.2248], ["Ge", 0.7472, 0.25, 0.2248], ["Si", 0.5027, 0.5, 0.2248], ["Ge", 0.7472, 0.75, 0.2248], ["Si", 0.1223, 0.375, 0.1873], ["Ge", 0.3778, 0.125, 0.1873], ["Si", 0.1223, 0.875, 0.1873], ["Ge", 0.3778, 0.625, 0.1873], ["Si", 0.6223, 0.375, 0.1873], ["Ge", 0.8778, 0.125, 0.1873], ["Si", 0.6223, 0.875, 0.1873], ["Ge", 0.8778, 0.625, 0.1873], ["Si", 0.0027, 0.25, 0.1499], ["Ge", 0.2472, 0.0, 0.1499], ["Si", 0.0027, 0.75, 0.1499], ["Ge", 0.2472, 0.5, 0.1499], ["Si", 0.5027, 0.25, 0.1499], ["Ge", 0.7472, 0.0, 0.1499], ["Si", 0.5027, 0.75, 0.1499], ["Ge", 0.7472, 0.5, 0.1499], ["Si", 0.1223, 0.125, 0.1124], ["Ge", 0.3778, 0.375, 0.1124], ["Si", 0.1223, 0.625, 0.1124], ["Ge", 0.3778, 0.875, 0.1124], ["Si", 0.6223, 0.125, 0.1124], ["Ge", 0.8778, 0.375, 0.1124], ["Si", 0.6223, 0.625, 0.1124], ["Ge", 0.8778, 0.875, 0.1124], ["Si", 0.0052, 0.9999, 0.0751], ["Ge", 0.2536, 0.2435, 0.075], ["Si", 0.0052, 0.4996, 0.0748], ["Ge", 0.2532, 0.7452, 0.0735], ["Si", 0.5066, 0.9973, 0.0735], ["Ge", 0.746, 0.2509, 0.0738], ["Si", 0.5027, 0.5028, 0.0754], ["Ge", 0.7514, 0.7463, 0.0745], ["Si", 0.1307, 0.3748, 0.0396], ["Ge", 0.388, 0.1244, 0.0353], ["Si", 0.1259, 0.8728, 0.0379], ["Ge", 0.3928, 0.6277, 0.0346], ["Si", 0.6167, 0.3794, 0.0372], ["Ge", 0.8853, 0.1306, 0.0376], ["Si", 0.6268, 0.8698, 0.0363], ["Ge", 0.8885, 0.6266, 0.0363], ["Si", 0.0321, 0.2394, 0.0014], ["Ge", 0.2371, 0.0128, 0.9999], ["Si", 0.993, 0.7688, 0.9985], ["Ge", 0.2721, 0.4794, 0.0009], ["Si", 0.4823, 0.2739, 0.998], ["Ge", 0.7769, 0.9791, 0.002], ["Si", 0.5355, 0.7341, 0.995], ["Ge", 0.7394, 0.5172, 0.0012], ["Sr", 0.7723, 0.2456, 0.9554], ["Sr", 0.0323, 0.8736, 0.6044], ["O", 0.8766, 0.5566, 0.8812], ["O", 0.4108, 0.7522, 0.5066], ["Sr", 0.9546, 0.6995, 0.5346], ["O", 0.7656, 0.2969, 0.4195], ["Sr", 0.6602, 0.3861, 0.5598], ["O", 0.7778, 0.6053, 0.6575], ["O", 0.2595, 0.2937, 0.7251], ["Sr", 0.602, 0.1313, 0.8173], ["Sr", 0.7212, 0.9903, 0.8947], ["Sr", 0.196, 0.4425, 0.4427], ["Sr", 0.9187, 0.4847, 0.6047], ["O", 0.7303, 0.7277, 0.4195], ["Sr", 0.1595, 0.7832, 0.7775], ["O", 0.0417, 0.7285, 0.9595], ["O", 0.5026, 0.0258, 0.7708], ["O", 0.838, 0.0543, 0.7867], ["Sr", 0.4156, 0.2529, 0.6826], ["Sr", 0.0672, 0.3815, 0.706], ["Sr", 0.7603, 0.5118, 0.4119], ["O", 0.1485, 0.4079, 0.889], ["O", 0.2018, 0.2309, 0.4083], ["O", 0.9047, 0.2098, 0.7027], ["O", 0.7862, 0.4691, 0.958], ["O", 0.2203, 0.5295, 0.9593], ["Sr", 0.8825, 0.3366, 0.8618], ["O", 0.2283, 0.7526, 0.8853], ["Sr", 0.8236, 0.0137, 0.5374], ["O", 0.7969, 0.5343, 0.5425], ["Sr", 0.9318, 0.6846, 0.7041], ["O", 0.647, 0.1874, 0.5343], ["Sr", 0.2003, 0.605, 0.6394], ["O", 0.2461, 0.966, 0.9547], ["O", 0.6938, 0.8946, 0.5007], ["Sr", 0.0105, 0.7277, 0.8662], ["O", 0.066, 0.3794, 0.5617], ["O", 0.3846, 0.5835, 0.5991], ["O", 0.9675, 0.7398, 0.803], ["O", 0.3655, 0.3531, 0.9841], ["O", 0.3666, 0.3933, 0.3903], ["Sr", 0.8464, 0.5552, 0.7963], ["Sr", 0.3088, 0.5522, 0.8751], ["O", 0.2769, 0.9965, 0.4837], ["O", 0.1668, 0.6148, 0.7086], ["Sr", 0.023, 0.9788, 0.9305], ["O", 0.5395, 0.5412, 0.4123], ["Sr", 0.5886, 0.9733, 0.7137], ["O", 0.0479, 0.0923, 0.613], ["Sr", 0.3109, 0.7965, 0.7022], ["Sr", 0.9856, 0.2202, 0.4265], ["Sr", 0.5731, 0.1339, 0.5949], ["O", 0.3978, 0.7138, 0.7548], ["O", 0.2397, 0.9507, 0.8122], ["Sr", 0.4745, 0.9677, 0.5082], ["O", 0.1344, 0.9325, 0.7315], ["O", 0.9813, 0.4523, 0.4108], ["Sr", 0.6878, 0.604, 0.9119], ["O", 0.3732, 0.0303, 0.6959], ["Sr", 0.2029, 0.2511, 0.9284], ["O", 0.6051, 0.9342, 0.8443], ["Sr", 0.7477, 0.832, 0.6443], ["Sr", 0.647, 0.758, 0.5468], ["Sr", 0.267, 0.7484, 0.9476], ["Sr", 0.4358, 0.953, 0.6374], ["Sr", 0.537, 0.2937, 0.8995], ["O", 0.0814, 0.4215, 0.6439], ["O", 0.898, 0.8769, 0.9904], ["Sr", 0.5536, 0.4873, 0.8201], ["O", 0.2421, 0.8438, 0.6359], ["Sr", 0.5448, 0.587, 0.645], ["O", 0.7459, 0.3277, 0.6159], ["Sr", 0.1704, 0.2632, 0.6059], ["Sr", 0.0186, 0.043, 0.8307], ["Sr", 0.5099, 0.7452, 0.4413], ["Sr", 0.3339, 0.7726, 0.5727], ["Sr", 0.8651, 0.8965, 0.4549], ["O", 0.9466, 0.8939, 0.6647], ["O", 0.2911, 0.7854, 0.4173], ["O", 0.7612, 0.8281, 0.7291], ["O", 0.0508, 0.0067, 0.4152], ["Sr", 0.2844, 0.0251, 0.4202], ["O", 0.6556, 0.6591, 0.7957], ["Sr", 0.2189, 0.297, 0.8354], ["O", 0.554, 0.2308, 0.9633], ["O", 0.6567, 0.0403, 0.6504], ["Sr", 0.2017, 0.7885, 0.4797], ["O", 0.3329, 0.4736, 0.8131], ["Sr", 0.3263, 0.5011, 0.7465], ["O", 0.6402, 0.6356, 0.9839], ["O", 0.7379, 0.2095, 0.8932], ["Sr", 0.3061, 0.9885, 0.8731], ["O", 0.7343, 0.0123, 0.4185], ["O", 0.5838, 0.1572, 0.3914], ["O", 0.9939, 0.2965, 0.9629], ["O", 0.5046, 0.9137, 0.5743], ["O", 0.9137, 0.9142, 0.8785], ["O", 0.136, 0.6114, 0.3903], ["O", 0.1063, 0.5812, 0.4953], ["O", 0.106, 0.6686, 0.5812], ["Sr", 0.4604, 0.8424, 0.8042], ["Sr", 0.2159, 0.5175, 0.5468], ["Sr", 0.6914, 0.1631, 0.468], ["O", 0.1248, 0.1317, 0.9885], ["Sr", 0.6076, 0.6651, 0.731], ["O", 0.1084, 0.294, 0.4766], ["O", 0.5333, 0.4604, 0.6981], ["O", 0.4063, 0.1889, 0.8623], ["O", 0.0167, 0.2594, 0.8148], ["O", 0.5272, 0.5047, 0.8846], ["Sr", 0.8567, 0.1461, 0.6426], ["Sr", 0.8657, 0.261, 0.7696], ["Sr", 0.9179, 0.989, 0.7264], ["Sr", 0.2919, 0.0798, 0.7555], ["Sr", 0.9616, 0.3949, 0.5082], ["O", 0.5237, 0.78, 0.6745], ["O", 0.7283, 0.3554, 0.813], ["O", 0.1301, 0.1033, 0.8877], ["O", 0.878, 0.4888, 0.7345], ["O", 0.8242, 0.8342, 0.5796], ["Sr", 0.1511, 0.0144, 0.6696], ["O", 0.5025, 0.9683, 0.4297], ["O", 0.382, 0.1881, 0.6217], ["Sr", 0.1055, 0.0979, 0.5044], ["O", 0.4804, 0.7825, 0.9586], ["Sr", 0.0112, 0.508, 0.9352], ["O", 0.011, 0.8907, 0.5097], ["Sr", 0.7713, 0.8524, 0.8004], ["Sr", 0.7515, 0.4079, 0.6857], ["O", 0.8908, 0.1323, 0.484], ["O", 0.9052, 0.8539, 0.3875], ["O", 0.7624, 0.0297, 0.9578]]}, "structure_after_r2scan": {"lattice_angstrom": [[11.106, 0.0, 0.0], [0.0, 11.106, 0.0], [0.0, 0.0, 37.051]], "sites_fractional": [["Si", 0.9946, 0.9644, 0.3759], ["Ge", 0.2742, 0.2709, 0.368], ["Si", 0.0329, 0.515, 0.3729], ["Ge", 0.2373, 0.7327, 0.3735], ["Si", 0.6045, 0.0081, 0.3981], ["Ge", 0.7226, 0.2366, 0.3759], ["Si", 0.4765, 0.4813, 0.3761], ["Ge", 0.7739, 0.7669, 0.3738], ["Si", 0.1284, 0.3792, 0.3336], ["Ge", 0.3961, 0.1064, 0.3402], ["Si", 0.1274, 0.8738, 0.3353], ["Ge", 0.3843, 0.6254, 0.3373], ["Si", 0.6139, 0.3746, 0.3372], ["Ge", 0.8813, 0.1208, 0.3419], ["Si", 0.6254, 0.8869, 0.3434], ["Ge", 0.8828, 0.6188, 0.3372], ["Si", 0.0009, 0.2484, 0.3007], ["Ge", 0.251, 0.007, 0.2996], ["Si", 0.0029, 0.749, 0.2994], ["Ge", 0.2521, 0.5062, 0.2981], ["Si", 0.4975, 0.2435, 0.3], ["Ge", 0.7487, 0.0022, 0.3016], ["Si", 0.5078, 0.7575, 0.3022], ["Ge", 0.7451, 0.4978, 0.3003], ["Si", 0.1223, 0.125, 0.2623], ["Ge", 0.3778, 0.375, 0.2623], ["Si", 0.1223, 0.625, 0.2623], ["Ge", 0.3778, 0.875, 0.2623], ["Si", 0.6223, 0.125, 0.2623], ["Ge", 0.8778, 0.375, 0.2623], ["Si", 0.6223, 0.625, 0.2623], ["Ge", 0.8778, 0.875, 0.2623], ["Si", 0.0027, 0.0, 0.2248], ["Ge", 0.2472, 0.25, 0.2248], ["Si", 0.0027, 0.5, 0.2248], ["Ge", 0.2472, 0.75, 0.2248], ["Si", 0.5027, 0.0, 0.2248], ["Ge", 0.7472, 0.25, 0.2248], ["Si", 0.5027, 0.5, 0.2248], ["Ge", 0.7472, 0.75, 0.2248], ["Si", 0.1223, 0.375, 0.1873], ["Ge", 0.3778, 0.125, 0.1873], ["Si", 0.1223, 0.875, 0.1873], ["Ge", 0.3778, 0.625, 0.1873], ["Si", 0.6223, 0.375, 0.1873], ["Ge", 0.8778, 0.125, 0.1873], ["Si", 0.6223, 0.875, 0.1873], ["Ge", 0.8778, 0.625, 0.1873], ["Si", 0.0027, 0.25, 0.1499], ["Ge", 0.2472, 0.0, 0.1499], ["Si", 0.0027, 0.75, 0.1499], ["Ge", 0.2472, 0.5, 0.1499], ["Si", 0.5027, 0.25, 0.1499], ["Ge", 0.7472, 0.0, 0.1499], ["Si", 0.5027, 0.75, 0.1499], ["Ge", 0.7472, 0.5, 0.1499], ["Si", 0.1223, 0.125, 0.1124], ["Ge", 0.3778, 0.375, 0.1124], ["Si", 0.1223, 0.625, 0.1124], ["Ge", 0.3778, 0.875, 0.1124], ["Si", 0.6223, 0.125, 0.1124], ["Ge", 0.8778, 0.375, 0.1124], ["Si", 0.6223, 0.625, 0.1124], ["Ge", 0.8778, 0.875, 0.1124], ["Si", 0.0037, 0.9999, 0.075], ["Ge", 0.2527, 0.2428, 0.0745], ["Si", 0.0063, 0.4967, 0.0749], ["Ge", 0.2518, 0.7455, 0.0734], ["Si", 0.5041, 0.9975, 0.0733], ["Ge", 0.7461, 0.2501, 0.0742], ["Si", 0.5005, 0.5029, 0.0752], ["Ge", 0.7493, 0.7473, 0.0744], ["Si", 0.1288, 0.3715, 0.038], ["Ge", 0.3811, 0.1188, 0.0341], ["Si", 0.1211, 0.8699, 0.0377], ["Ge", 0.3858, 0.6241, 0.0335], ["Si", 0.6131, 0.3744, 0.0381], ["Ge", 0.8816, 0.1278, 0.037], ["Si", 0.6224, 0.8691, 0.0353], ["Ge", 0.8827, 0.6192, 0.0375], ["Si", 0.0272, 0.2352, 0.0007], ["Ge", 0.2276, 0.0075, 0.9976], ["Si", 0.9863, 0.7599, 0.0006], ["Ge", 0.2711, 0.4713, 0.9977], ["Si", 0.4819, 0.2673, 0.9986], ["Ge", 0.775, 0.9753, 0.001], ["Si", 0.53, 0.7303, 0.9948], ["Ge", 0.7323, 0.5114, 0.0021], ["Sr", 0.7679, 0.2375, 0.9519], ["Sr", 0.0115, 0.8388, 0.6039], ["O", 0.8546, 0.5392, 0.8822], ["O", 0.417, 0.7548, 0.5032], ["Sr", 0.9457, 0.6738, 0.5299], ["O", 0.7646, 0.2897, 0.4202], ["Sr", 0.6348, 0.3764, 0.5591], ["O", 0.7527, 0.5865, 0.6553], ["O", 0.2461, 0.2781, 0.7249], ["Sr", 0.622, 0.1171, 0.8106], ["Sr", 0.6921, 0.9757, 0.8951], ["Sr", 0.1858, 0.4462, 0.4431], ["Sr", 0.9082, 0.4588, 0.6008], ["O", 0.7356, 0.7226, 0.4191], ["Sr", 0.1475, 0.77, 0.7799], ["O", 0.0365, 0.7154, 0.9619], ["O", 0.4833, 0.0276, 0.7677], ["O", 0.8137, 0.0363, 0.7854], ["Sr", 0.397, 0.2325, 0.6813], ["Sr", 0.0562, 0.3615, 0.703], ["Sr", 0.758, 0.5057, 0.412], ["O", 0.1166, 0.3995, 0.8852], ["O", 0.2016, 0.2301, 0.4084], ["O", 0.9105, 0.1713, 0.7006], ["O", 0.777, 0.4605, 0.959], ["O", 0.2199, 0.516, 0.9551], ["Sr", 0.8696, 0.3244, 0.8603], ["O", 0.2051, 0.7377, 0.8856], ["Sr", 0.8316, 0.9958, 0.5388], ["O", 0.7923, 0.5024, 0.5386], ["Sr", 0.9156, 0.6617, 0.7011], ["O", 0.6179, 0.1808, 0.5323], ["Sr", 0.1872, 0.5782, 0.636], ["O", 0.2327, 0.9577, 0.9524], ["O", 0.6894, 0.9013, 0.4989], ["Sr", 0.9887, 0.7036, 0.8657], ["O", 0.0472, 0.3318, 0.5589], ["O", 0.3704, 0.5605, 0.5926], ["O", 0.9524, 0.7181, 0.8017], ["O", 0.3721, 0.351, 0.9822], ["O", 0.366, 0.3936, 0.3892], ["Sr", 0.8339, 0.5323, 0.7911], ["Sr", 0.2909, 0.5354, 0.8767], ["O", 0.272, 0.9975, 0.4832], ["O", 0.1523, 0.5868, 0.7039], ["Sr", 0.9906, 0.952, 0.9308], ["O", 0.5391, 0.5429, 0.4107], ["Sr", 0.5608, 0.9507, 0.7115], ["O", 0.0189, 0.0586, 0.6099], ["Sr", 0.2836, 0.7749, 0.7003], ["Sr", 0.9854, 0.2181, 0.4253], ["Sr", 0.559, 0.118, 0.5947], ["O", 0.3756, 0.71, 0.7546], ["O", 0.2219, 0.9451, 0.8124], ["Sr", 0.4684, 0.9736, 0.5083], ["O", 0.1128, 0.9051, 0.731], ["O", 0.9797, 0.4494, 0.4087], ["Sr", 0.6712, 0.5893, 0.914], ["O", 0.3419, 0.0094, 0.6931], ["Sr", 0.1818, 0.2341, 0.9231], ["O", 0.5924, 0.9263, 0.8407], ["Sr", 0.7254, 0.8115, 0.644], ["Sr", 0.6295, 0.7572, 0.5426], ["Sr", 0.2584, 0.7383, 0.948], ["Sr", 0.407, 0.9343, 0.635], ["Sr", 0.5123, 0.2795, 0.9024], ["O", 0.0695, 0.3924, 0.6403], ["O", 0.8874, 0.8627, 0.9904], ["Sr", 0.5439, 0.4726, 0.8209], ["O", 0.2204, 0.8159, 0.6319], ["Sr", 0.5222, 0.5708, 0.6428], ["O", 0.7238, 0.3054, 0.6147], ["Sr", 0.1491, 0.2269, 0.6053], ["Sr", 0.9945, 0.0267, 0.8313], ["Sr", 0.509, 0.7479, 0.4399], ["Sr", 0.323, 0.7503, 0.567], ["Sr", 0.8622, 0.8912, 0.4538], ["O", 0.9287, 0.8605, 0.6642], ["O", 0.2908, 0.7861, 0.4157], ["O", 0.7358, 0.8075, 0.7258], ["O", 0.0493, 0.0057, 0.4145], ["Sr", 0.2839, 0.0249, 0.4195], ["O", 0.6468, 0.6366, 0.7926], ["Sr", 0.2004, 0.2879, 0.8337], ["O", 0.5564, 0.2179, 0.9649], ["O", 0.636, 0.0223, 0.6506], ["Sr", 0.2011, 0.7874, 0.4777], ["O", 0.3233, 0.4579, 0.8121], ["Sr", 0.3127, 0.4836, 0.7456], ["O", 0.6357, 0.6318, 0.9844], ["O", 0.7137, 0.1947, 0.8893], ["Sr", 0.2708, 0.9764, 0.8772], ["O", 0.7364, 0.0077, 0.4162], ["O", 0.5876, 0.1521, 0.3876], ["O", 0.9833, 0.2926, 0.9628], ["O", 0.4862, 0.8987, 0.5727], ["O", 0.8808, 0.8875, 0.8765], ["O", 0.1334, 0.612, 0.3888], ["O", 0.1221, 0.5879, 0.495], ["O", 0.0706, 0.6239, 0.581], ["Sr", 0.4351, 0.8514, 0.8031], ["Sr", 0.1927, 0.4798, 0.5452], ["Sr", 0.684, 0.1456, 0.4681], ["O", 0.1205, 0.1295, 0.9869], ["Sr", 0.5833, 0.6504, 0.7302], ["O", 0.0992, 0.2962, 0.4768], ["O", 0.5107, 0.4441, 0.6957], ["O", 0.3449, 0.1886, 0.8765], ["O", 0.0016, 0.2399, 0.8126], ["O", 0.5115, 0.4887, 0.8848], ["Sr", 0.8369, 0.1233, 0.642], ["Sr", 0.8627, 0.2416, 0.7654], ["Sr", 0.8951, 0.959, 0.7271], ["Sr", 0.2681, 0.0674, 0.7532], ["Sr", 0.9247, 0.3447, 0.5086], ["O", 0.4986, 0.7615, 0.6721], ["O", 0.7211, 0.3387, 0.808], ["O", 0.0862, 0.0819, 0.8882], ["O", 0.8663, 0.4606, 0.7296], ["O", 0.8048, 0.8159, 0.5775], ["Sr", 0.1182, 0.9887, 0.6696], ["O", 0.5038, 0.9712, 0.4279], ["O", 0.3642, 0.1659, 0.6198], ["Sr", 0.1029, 0.0978, 0.5049], ["O", 0.4756, 0.775, 0.9574], ["Sr", 0.9992, 0.4987, 0.9358], ["O", 0.0035, 0.878, 0.5094], ["Sr", 0.7545, 0.8275, 0.8037], ["Sr", 0.7276, 0.3927, 0.6821], ["O", 0.886, 0.1319, 0.4865], ["O", 0.908, 0.8503, 0.3863], ["O", 0.771, 0.0212, 0.9555]]}, "definitions": "The barrier for holes is the channel's valence edge less the insulator's, and that for electrons is the insulator's conduction edge less the channel's. By our own rule, the glass's valence edge passes over one filled level for every 20 anions, which in oxides usually puts it 0.2 to 0.7 eV under the highest, and with nitrogen can put it further. Its conduction edge passes over up to as many empty levels that are spread over fewer than ten atoms.", "run_times": ["r²SCAN and HSE06 on the channel's crystal in our DFT code (8 atoms): 40 s on 16 vCPUs (AMD EPYC).", "melt, quench and vibrations of the glass with PET-MAD, 6 runs (100 atoms): 852 to 1,405 s each on 4 vCPUs (AMD EPYC, Intel Xeon).", "r²SCAN relaxation of the glass in our DFT code, 6 runs (100 atoms): 129 to 1,080 s each on 16 vCPUs (AMD EPYC, Intel Xeon).", "levels of the glass in our DFT code, once with HSE06 and twice with dielectric-dependent PBE0, 6 runs (100 atoms): 289 to 394 s each on 16 vCPUs (AMD EPYC, Intel Xeon).", "melt and quench of the insulator on the channel with PET-MAD, 10 runs (220 atoms): 510 to 1,125 s each on 16 vCPUs (AMD EPYC, Intel Xeon).", "r²SCAN relaxation of the stack in our DFT code, 10 runs (220 atoms): 192 to 528 s each on 16 vCPUs (AMD EPYC, Intel Xeon)."]}